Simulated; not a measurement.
{"formula": "Zr3ZnGa3", "space_group": "C2/m", "property": "optical response and colour of a metal", "method": {"name": "r²SCAN", "program": "dft", "known_error": "In our tests on 21 metals, its reflectance near 633 nm missed the measured one by 4 percentage points in the median, but by 19 to 28 in copper, TiN and AuAl₂, and in an earlier test by 38 in VN."}, "notes": ["The spectrum is that of independent particles, without local fields or spin–orbit coupling. The free electrons' damping isn't calculated, but taken as 0.1 eV. The transitions between bands are smeared by 0.1 eV, and their lifetimes, which would smooth peaks and dips, are left out.", "A reflectance is a flat surface's at normal incidence, and the colour is that of its mirror reflection in daylight. They and ε are means over polarisations. The film is free-standing and has that mean ε, and the sunlight is AM1.5G. The sphere is far smaller than the wavelength, and a value for a range is a mean over photon energy.", "The lowest plasmon is taken as the first energy at which ε₁ rises through zero with an ε₂ under 2, or under 5 if that zero is sharp. The strongest peak of energy loss can lie far higher. Over 8 eV ε₁ often grazes zero, so the plasmon can be many eV wide, and another zero could have counted. Its energy hasn't been tested against measurement."], "structure": {"cell": {"a": 10.215, "b": 4.007, "c": 13.278, "beta": 109.22}, "sites": [["Zr", "4i", 0.0183, 0, 0.3738], ["Zr", "4i", 0.107, 0, 0.9219], ["Zr", "4i", 0.2398, 0, 0.2238], ["Zn", "4i", 0.2652, 0, 0.6128], ["Ga", "4i", 0.3693, 0, 0.4551], ["Ga", "4i", 0.3853, 0, 0.9263], ["Ga", "4i", 0.4805, 0, 0.7733]], "relaxed_in": "r²SCAN", "starting_structure": "a calculated one from the Alexandria database"}, "values": {"unscreened_plasma_energy_of_free_electrons_eV": 2.65, "least_unscreened_plasma_energy_over_polarisations_eV": 2.23, "polarisation_of_plasmon_and_onset": "in the direction in which the crystal conducts best", "lowest_plasmon_eV": 15.71, "interband_onset_eV": null, "reflectance_percent": {"450 nm": 43, "550 nm": 45, "633 nm": 49, "650 nm": 49}, "permittivity_at_633_nm": {"ε1": 2.3, "ε2": 17}, "interband_ε2": {"0.5 eV": 78, "0.75 eV": 38, "1 eV": 24, "1.25 eV": 21, "1.5 eV": 20, "2 eV": 17, "3 eV": 14, "5 eV": 11}, "colour_CIELAB": {"L*": 73, "a*": 3, "b*": 3, "C*": 4}, "sunlight_absorbed_by_an_opaque_piece_percent": 48, "daylight_through_a_10_nm_film_percent": 30, "width_of_hyperbolic_range_eV": 0.0, "absorption_of_a_small_sphere_in_water_um2_per_um3": {"400 to 700 nm": 15, "700 to 1350 nm": 6.2}, "mean_interband_ε2_from_800_to_2500_nm": 31}, "ground_state": {"method": "r²SCAN", "program": "dft", "energy_above_hull_meV_per_atom": 12, "magnetic_order": "none"}, "notes_on_the_results": {"notes": ["The free electrons' plasma energy is 2.65 eV (3.2 at 3° from c, 2.5 nearly perpendicular to the bc plane and 2.2 along b). The plasmon is given for light polarised in the direction in which the crystal conducts best. That polarisation's ε₁ first rises through zero at 1.79 eV, but with an ε₂ of 12 that is too damped to count as a plasmon. The lowest zero that is sharp, or has little loss, is the plasmon at 15.71 eV.", "For light polarised in the direction in which the crystal conducts best, the ε₂ of the transitions between bands is already over 1 at 0.3 eV, the lowest energy that is looked at, so no onset is given. A clear window, in which it stays under 1 just above the plasmon, is looked for only where the plasmon lies under 5 eV.", "At 633 nm, by axis, ε is −0.59 + 19i at 37° from a, 2.2 + 13i at 18° from c and 5.4 + 20i along b. Depending on the polarisation, the reflectance runs from 43 to 54%, a contrast of 11 points.", "The absorption of a small sphere of it in water has no strong, clear peak between 0.5 and 5 eV, but rises to 39 μm² per μm³ by 5 eV. The sphere's plasmon needs ε₁ near −3.5 and a small ε₂.", "From 0.54 eV to 1.81 eV, ε₁ is negative for one polarisation and positive for another, and that is the widest of several such stretches. But to count as hyperbolic it has to be larger in size than ε₂ in both, and no such range is 0.05 eV wide. Within that stretch it comes nearest at 1.00 eV, where ε is −21 + 20i perpendicular to the ab plane and 11 + 27i along b."]}, "run_times": {"this_property": ["r²SCAN single point with independent-particle optics (14 atoms, 288 k-points, 144-point k-mesh for the optics, 193 bands, k·p interpolation between the k-points): 61 s on 16 vCPUs (AMD EPYC)."]}}